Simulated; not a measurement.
{"formula": "C9H20N2O4", "space_group": "P2_1", "property": "electric field gradients and quadrupole couplings", "method": {"name": "r²SCAN+rVV10", "program": "dft", "known_error": "In our tests on 74 crystals, 83 quadrupole couplings of various elements lay typically 10% from the measured ones, and within 25% four times in five, though small ones can be far off."}, "notes": ["The gradients are for atoms at rest. Vzz is the tensor's principal value of largest size. A coupling is the size of eQVzz/h, for the isotope's tabulated quadrupole moment Q (Stone, IAEA, INDC(NDS)-0833, 2021). A site's number counts its element's sites in the structure's order.", "Our tests had no ²H, and no ¹⁴N in a molecule. Where water or a CH₃, NH₃ or NH₄ group turns, a measured coupling is an average, and can be far smaller.", "The remaining notes are on the crystal's structure and ground state.", "In a crystal of molecules, the gap in r²SCAN+rVV10 was typically 35 to 45% narrower than by G₀W₀ in our tests."], "caution": "Some of these results are doubtful; see the notes after them.", "structure": {"cell": {"a": 9.842, "b": 4.68, "c": 12.6, "beta": 108.83}, "sites": [["C", "2a", 0.0096, 0.0232, 0.1281], ["C", "2a", 0.0487, 0.5699, 0.6897], ["C", "2a", 0.0699, 0.6898, 0.8066], ["C", "2a", 0.1343, 0.7514, 0.6332], ["C", "2a", 0.3108, 0.5662, 0.102], ["C", "2a", 0.3621, 0.5, 0.3527], ["C", "2a", 0.428, 0.1808, 0.8522], ["C", "2a", 0.457, 0.6772, 0.3021], ["C", "2a", 0.4586, 0.5448, 0.1907], ["H", "2a", 0.0066, 0.6204, 0.9538], ["H", "2a", 0.0285, 0.3027, 0.8855], ["H", "2a", 0.0338, 0.9123, 0.7971], ["H", "2a", 0.0834, 0.3481, 0.6928], ["H", "2a", 0.1111, 0.0485, 0.4633], ["H", "2a", 0.1249, 1.0159, 0.1725], ["H", "2a", 0.1512, 0.2747, 0.3708], ["H", "2a", 0.1622, 0.9144, 0.3578], ["H", "2a", 0.1853, 0.6911, 0.8519], ["H", "2a", 0.2263, 0.48, 0.1314], ["H", "2a", 0.284, 0.7895, 0.0783], ["H", "2a", 0.3097, 0.4499, 0.0265], ["H", "2a", 0.3191, 0.1499, 0.7948], ["H", "2a", 0.3354, 0.3456, 0.6328], ["H", "2a", 0.3456, -0.0158, 0.6174], ["H", "2a", 0.4001, 0.2144, 0.5348], ["H", "2a", 0.4186, 0.8974, 0.2905], ["H", "2a", 0.4332, 0.0848, 0.9326], ["H", "2a", 0.446, 0.4108, 0.865], ["H", "2a", 0.4865, 0.3189, 0.208], ["O", "2a", 0.0742, 0.9708, 0.5824], ["O", "2a", 0.2337, 0.5783, 0.3335], ["O", "2a", 0.2622, 0.6775, 0.647], ["O", "2a", 0.4189, 0.282, 0.4068], ["N", "2a", 0.1055, 0.0784, 0.3796], ["N", "2a", 0.3956, 0.1804, 0.6155]], "relaxed_in": "r²SCAN+rVV10", "starting_structure": "a measured one from the Crystallography Open Database"}, "values": {"sites": {"C1": {"Vzz_1e21_V_per_m2": 0.56, "asymmetry": 0.31}, "C2": {"Vzz_1e21_V_per_m2": 3.38, "asymmetry": 0.2}, "C3": {"Vzz_1e21_V_per_m2": 0.82, "asymmetry": 0.85}, "C4": {"Vzz_1e21_V_per_m2": 3.86, "asymmetry": 0.25}, "C5": {"Vzz_1e21_V_per_m2": 0.57, "asymmetry": 0.76}, "C6": {"Vzz_1e21_V_per_m2": 3.79, "asymmetry": 0.22}, "C7": {"Vzz_1e21_V_per_m2": 0.51, "asymmetry": 0.4}, "C8": {"Vzz_1e21_V_per_m2": 3.3, "asymmetry": 0.16}, "C9": {"Vzz_1e21_V_per_m2": -0.76, "asymmetry": 0.94}, "H1": {"Vzz_1e21_V_per_m2": 2.83, "asymmetry": 0.02, "isotope": "2H", "quadrupole_coupling_size_MHz": 0.195, "highest_NQR_line_MHz": 0.148}, "H2": {"Vzz_1e21_V_per_m2": 2.82, "asymmetry": 0.03, "isotope": "2H", "quadrupole_coupling_size_MHz": 0.195, "highest_NQR_line_MHz": 0.148}, "H3": {"Vzz_1e21_V_per_m2": 2.71, "asymmetry": 0.03, "isotope": "2H", "quadrupole_coupling_size_MHz": 0.187, "highest_NQR_line_MHz": 0.142}, "H4": {"Vzz_1e21_V_per_m2": 2.63, "asymmetry": 0.06, "isotope": "2H", "quadrupole_coupling_size_MHz": 0.182, "highest_NQR_line_MHz": 0.139}, "H5": {"Vzz_1e21_V_per_m2": 2.24, "asymmetry": 0.07, "isotope": "2H", "quadrupole_coupling_size_MHz": 0.154, "highest_NQR_line_MHz": 0.118}, "H6": {"Vzz_1e21_V_per_m2": 2.79, "asymmetry": 0.04, "isotope": "2H", "quadrupole_coupling_size_MHz": 0.193, "highest_NQR_line_MHz": 0.147}, "H7": {"Vzz_1e21_V_per_m2": 2.31, "asymmetry": 0.06, "isotope": "2H", "quadrupole_coupling_size_MHz": 0.159, "highest_NQR_line_MHz": 0.122}, "H8": {"Vzz_1e21_V_per_m2": 2.56, "asymmetry": 0.04, "isotope": "2H", "quadrupole_coupling_size_MHz": 0.177, "highest_NQR_line_MHz": 0.135}, "H9": {"Vzz_1e21_V_per_m2": 2.74, "asymmetry": 0.03, "isotope": "2H", "quadrupole_coupling_size_MHz": 0.19, "highest_NQR_line_MHz": 0.143}, "H10": {"Vzz_1e21_V_per_m2": 2.79, "asymmetry": 0.04, "isotope": "2H", "quadrupole_coupling_size_MHz": 0.193, "highest_NQR_line_MHz": 0.146}, "H11": {"Vzz_1e21_V_per_m2": 2.77, "asymmetry": 0.03, "isotope": "2H", "quadrupole_coupling_size_MHz": 0.191, "highest_NQR_line_MHz": 0.145}, "H12": {"Vzz_1e21_V_per_m2": 2.81, "asymmetry": 0.03, "isotope": "2H", "quadrupole_coupling_size_MHz": 0.194, "highest_NQR_line_MHz": 0.147}, "H13": {"Vzz_1e21_V_per_m2": 2.81, "asymmetry": 0.03, "isotope": "2H", "quadrupole_coupling_size_MHz": 0.194, "highest_NQR_line_MHz": 0.147}, "H14": {"Vzz_1e21_V_per_m2": 2.46, "asymmetry": 0.05, "isotope": "2H", "quadrupole_coupling_size_MHz": 0.17, "highest_NQR_line_MHz": 0.13}, "H15": {"Vzz_1e21_V_per_m2": 2.27, "asymmetry": 0.07, "isotope": "2H", "quadrupole_coupling_size_MHz": 0.157, "highest_NQR_line_MHz": 0.12}, "H16": {"Vzz_1e21_V_per_m2": 2.3, "asymmetry": 0.07, "isotope": "2H", "quadrupole_coupling_size_MHz": 0.159, "highest_NQR_line_MHz": 0.122}, "H17": {"Vzz_1e21_V_per_m2": 2.64, "asymmetry": 0.06, "isotope": "2H", "quadrupole_coupling_size_MHz": 0.182, "highest_NQR_line_MHz": 0.139}, "H18": {"Vzz_1e21_V_per_m2": 2.8, "asymmetry": 0.03, "isotope": "2H", "quadrupole_coupling_size_MHz": 0.193, "highest_NQR_line_MHz": 0.146}, "H19": {"Vzz_1e21_V_per_m2": 2.78, "asymmetry": 0.03, "isotope": "2H", "quadrupole_coupling_size_MHz": 0.192, "highest_NQR_line_MHz": 0.146}, "H20": {"Vzz_1e21_V_per_m2": 2.66, "asymmetry": 0.02, "isotope": "2H", "quadrupole_coupling_size_MHz": 0.183, "highest_NQR_line_MHz": 0.139}, "O1": {"Vzz_1e21_V_per_m2": -12.7, "asymmetry": 0.45, "isotope": "17O", "quadrupole_coupling_size_MHz": 7.84, "highest_NQR_line_MHz": 2.27}, "O2": {"Vzz_1e21_V_per_m2": -12.4, "asymmetry": 0.56, "isotope": "17O", "quadrupole_coupling_size_MHz": 7.68, "highest_NQR_line_MHz": 2.18}, "O3": {"Vzz_1e21_V_per_m2": -12.0, "asymmetry": 0.62, "isotope": "17O", "quadrupole_coupling_size_MHz": 7.41, "highest_NQR_line_MHz": 2.09}, "O4": {"Vzz_1e21_V_per_m2": -13.1, "asymmetry": 0.43, "isotope": "17O", "quadrupole_coupling_size_MHz": 8.12, "highest_NQR_line_MHz": 2.36}, "N1": {"Vzz_1e21_V_per_m2": 2.76, "asymmetry": 0.23, "Vzz_axis": "towards a neighbouring C", "isotope": "14N", "quadrupole_coupling_size_MHz": 1.36, "highest_NQR_line_MHz": 1.1}, "N2": {"Vzz_1e21_V_per_m2": 2.9, "asymmetry": 0.11, "Vzz_axis": "towards a neighbouring C", "isotope": "14N", "quadrupole_coupling_size_MHz": 1.43, "highest_NQR_line_MHz": 1.11}}}, "ground_state": {"method": "r²SCAN+rVV10", "program": "dft", "energy_above_hull_meV_per_atom": 71, "magnetic_order": "none"}, "notes_on_the_results": {"notes": ["By Löwdin's projections, N1's p orbital along the axis of Vzz holds 1.26 electrons, and the two across it 1.42 each on average; N2's p orbital along the axis of Vzz holds 1.26 electrons, and the two across it 1.42 each on average. These counts move charge from anions to cations, so they compare only between sites with like neighbours, and to about 0.03 electron. In our tests an imbalance of under 0.2 electron followed the gradient poorly.", "Where the asymmetry is near 1, Vzz's sign and axis say little."]}, "run_times": {"this_property": ["r²SCAN+rVV10 single point with electric field gradients (70 atoms, 70 k-points): 37 s on 16 vCPUs (AMD EPYC).", "r²SCAN+rVV10 single point (70 atoms, 70 k-points): 22 s on 16 vCPUs (AMD EPYC).", "Together these used 16 vCPU-minutes."]}}